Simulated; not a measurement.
{"formula": "KPbSb", "space_group": "P6_3mc", "property": "spin–orbit splittings at the band edges", "method": {"name": "r²SCAN with spin–orbit coupling", "program": "dft", "known_error": "In our tests on 11 semiconductors with no atom heavier than tellurium, r²SCAN's split-off energies were typically 5% under the measured ones (in Carrier and Wei, arXiv:cond-mat/0403409), while its gaps are usually too narrow, and its spin splittings have had only one test against measurement (Sakano et al., arXiv:1205.3005)."}, "notes": ["The bands, and so the gap, were made self-consistent with spin–orbit coupling, with no atom moved.", "Coordinates of k are in the reciprocal axes of the conventional cell.", "The remaining notes are on the crystal's structure and ground state.", "The ground state's two gaps alone don't show whether spin–orbit coupling has inverted the bands.", "Without spin–orbit coupling, the gap in r²SCAN+rVV10 of a compound of Pb, Bi or Po can be far wider than the real one, as it is in PbTe and Bi₂Te₃.", "With spin–orbit coupling a gap in r²SCAN+rVV10 is usually too narrow, unless the bands are inverted, so it needn't be nearer the real one than the gap without."], "caution": "Some of these results are doubtful; see the notes after them.", "structure": {"cell": {"a": 4.538, "c": 12.537}, "sites": [["K", "2b", "1/3", "2/3", 0], ["Pb", "2a", 0, 0, 0.2033], ["Sb", "2b", "1/3", "2/3", 0.319]], "relaxed_in": "r²SCAN+rVV10", "starting_structure": "a calculated one, made by putting other elements into a structure from the Materials Project or the Crystallography Open Database and relaxing it with the learned potential PET-OMat"}, "values": {"r²SCAN_gap_without_the_coupling_eV": 0.54, "r²SCAN_gap_with_the_coupling_eV": 0.23, "valence_top_at": "near k = (0.04, 0.04, 0)", "conduction_bottom_at": "near k = (0.04, 0.02, 0)", "valence_spin_splitting_meV": 230, "conduction_spin_splitting_meV": 400}, "ground_state": {"method": "r²SCAN+rVV10", "program": "dft", "energy_above_hull_meV_per_atom": 0, "magnetic_order": "none"}, "notes_on_the_results": {"notes": ["In so narrow a gap the coupling may have inverted the bands, which this calculation doesn't check.", "Without the coupling, neither edge is a threefold level that lies clear of the other bands, so no split-off energy is given.", "Spins at the valence edge: the band's two branches lie 231 meV apart. The edge lies 0.115 Å⁻¹ from Γ, where time reversal makes them meet, and 468 meV higher than the band there. That is more than the splitting, so the edge has been moved by something else, and no linear coefficient describes it. Close to Γ the band's branches part by 2αk, with α of 0.06 eV Å across [0 0 1] and next to nothing along it, which doesn't count as the edge's.", "Spins at the conduction edge: the next level's spin isn't opposed to the edge's. The edge and the nearest level with an opposed spin lie 402 meV apart. The edge lies 0.088 Å⁻¹ from Γ, where time reversal makes them meet, and 146 meV lower than the band there. At Γ another level lies only 46 meV away, so no one linear coefficient describes it. In the directions that were tried, a step of 0.004 Å⁻¹ parts the two levels nearest the gap as an α of up to 2.49 eV Å would, which doesn't count."]}, "run_times": {"this_property": ["r²SCAN single point, 2 runs (6 atoms): 6 s (50 k-points) and 6 s (192 k-points) on 4 vCPUs.", "r²SCAN single point with band energies, 5 runs (6 atoms, 147 k-points): from 8 s (bands at 5 k-points) to 19 s (bands at 72 k-points) on 4 vCPUs, summing to 59 s.", "r²SCAN+SOC single point with band energies (6 atoms, 108 k-points, with a search for the band edges over many further k-points): 17 s on 16 vCPUs (AMD EPYC).", "Together these used 9.3 vCPU-minutes."]}}